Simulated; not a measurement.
{"formula": "Ag2TcBr4F2", "space_group": "P-1", "property": "band gap", "method": {"name": "HSE06, without phonons or spin–orbit coupling", "program": "dft", "known_error": "In our one test on a magnet of a 4d or 5d metal HSE06's gap was about 2 eV wider than the measured one, and in 44 magnetic insulators of 3d metals it missed by 0.7 eV on average."}, "notes": ["Whether the gap is direct is judged in the zone of the magnetic cell, which is twice as large as the crystal's primitive cell and folds its bands.", "The remaining notes are on the crystal's structure and ground state.", "r²SCAN+rVV10 can choose the wrong magnetic order, or give one to a crystal that really has none."], "values": {"band_gap_eV": 2.31, "gap_type": "indirect", "least_direct_gap_eV": 2.36}, "structure": {"cell": {"a": 6.254, "b": 6.327, "c": 6.353, "alpha": 105.71, "beta": 110.67, "gamma": 111.07}, "sites": [["Ag", "2i", 0.4565, 0.7102, 0.2498], ["Tc", "1a", 0, 0, 0], ["Br", "2i", 0.1163, 0.288, 0.8], ["Br", "2i", 0.4875, 0.1698, 0.285], ["F", "2i", 0.0187, 0.2674, 0.2491]], "relaxed_in": "r²SCAN+rVV10", "starting_structure": "a calculated one from the Alexandria database"}, "ground_state": {"method": "r²SCAN+rVV10", "program": "dft", "energy_above_hull_meV_per_atom": 21, "band_gap_eV": 1.23, "magnetic_order": "antiferromagnetic"}, "notes_on_the_results": {"notes": ["The remaining notes are on the crystal's structure and ground state.", "The crystal's relaxation began in space group C2/m with 9 atoms in the primitive cell, and didn't keep that symmetry."]}, "run_times": {"this_property": ["HSE06 single point with band energies (18 atoms, 18 k-points, bands at 7 k-points, spin-polarised): 77 s on 16 vCPUs (Intel Xeon).", "PBEsol+U single point (18 atoms, 8 k-points, spin-polarised): 12 s on 4 vCPUs (Intel Xeon).", "PBEsol+U single point (18 atoms, 8 k-points, spin-polarised): 5 s on 16 vCPUs (Intel Xeon).", "HSE06 single point with band energies (18 atoms, 18 k-points, bands at 7 k-points, spin-polarised): 13 min on 16 vCPUs (Intel Xeon).", "PBEsol+U search for the lowest filling of the orbitals (18 atoms, 8 k-points, spin-polarised, light settings): 18 s on 4 vCPUs (Intel Xeon).", "Together these used 3.9 vCPU-hours."]}}